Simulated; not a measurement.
{"formula": "C8H7BrN4", "space_group": "Pca2_1", "property": "orbital make-up of the electronic states", "method": {"name": "r²SCAN+rVV10, with Löwdin's projections of the states", "program": "our DFT code", "known_error": "In our tests on 61 crystals, our DFT code and VASP agreed within 0.05 eV on a centre and 1 point on a share nine times in ten, but another choice of orbitals often changes a share by 10 to 60% of itself, and typically moves a centre by 0.1 eV, or by 0.3 for an early metal's d and 0.7 for a metal's p."}, "notes": ["Our DFT code projects the states on free atoms' orbitals, made orthogonal by Löwdin's method, and our own script averages over energy, so counts and shares are approximate.", "A shell's centre is the mean energy of the middle 80% of its filled states, over all its element's atoms, and its marks are the means around their 10% and 90% points. Its count includes its share of the bonds, so a formally empty shell has one too.", "Energies are from the valence-band top, and states are counted down to −12 eV. A shell may have gaps between its marks, so its centre is a mean and needn't be a level. Weight in a distant band can pull a mark far out, and the centre too.", "The shares of the highest filled and the lowest empty state are means over any states that are degenerate with them. Those within 0.3 eV can differ, since a flatter band nearby can outweigh that state.", "The rest of the states lies in shells that aren't named, such as most elements' outer s, or in no orbital, as between the atoms.", "These states are calculated without spin–orbit coupling, which would split Br 4p.", "The remaining notes are on the crystal's structure and ground state.", "In a crystal of molecules, the gap in r²SCAN+rVV10 was typically 35 to 45% narrower than by G₀W₀ in our tests."], "caution": "Some of these results are doubtful; see the notes after them.", "values": {"filled_shells": {"C 2p": {"electrons_per_atom": 2.8, "centre_eV": -4.74, "lower_mark_eV": -9.3, "upper_mark_eV": -0.9}, "H 1s": {"electrons_per_atom": 0.7, "centre_eV": -5.51, "lower_mark_eV": -9.5, "upper_mark_eV": -3.0}, "N 2p": {"electrons_per_atom": 3.1, "centre_eV": -4.34, "lower_mark_eV": -10.2, "upper_mark_eV": -1.3}, "Br 4p": {"electrons_per_atom": 5.0, "centre_eV": -2.08, "lower_mark_eV": -5.2, "upper_mark_eV": -0.7}}, "shares_within_0.3_eV_of_the_valence_band_top_percent": {"C 2p": 58, "Br 4p": 21, "N 2p": 19, "H 1s": 1, "the rest": 1}, "shares_within_0.3_eV_of_the_conduction_band_bottom_percent": {"C 2p": 64, "N 2p": 27, "Br 4p": 2, "H 1s": 2, "the rest": 5}, "shares_of_the_highest_filled_state_percent": {"C 2p": 59, "Br 4p": 22, "N 2p": 18, "H 1s": 1, "the rest": 1}, "shares_of_the_lowest_empty_state_percent": {"C 2p": 78, "N 2p": 13, "Br 4p": 3, "the rest": 6}}, "structure": {"cell": {"a": 5.984, "b": 6.655, "c": 21.405}, "sites": [["C", "4a", -0.0028, 0.2485, 0], ["C", "4a", 0.0261, 0.1896, 0.1743], ["C", "4a", 0.0518, 0.8208, 0.6132], ["C", "4a", 0.0824, 0.2426, 0.0636], ["C", "4a", 0.1072, 0.7994, 0.8807], ["C", "4a", 0.1221, 0.3222, 0.6363], ["C", "4a", 0.2011, 0.311, 0.5756], ["C", "4a", 0.2399, 0.2632, 0.1851], ["H", "4a", 0.0444, 0.6221, 0.1457], ["H", "4a", 0.0458, 0.2426, 0.4049], ["H", "4a", 0.0793, 0.8571, 0.7128], ["H", "4a", 0.0944, 0.3552, 0.5371], ["H", "4a", 0.1314, 0.7046, 0.8399], ["H", "4a", 0.1031, 0.9572, 0.8668], ["H", "4a", 0.2188, 0.8762, 0.604], ["N", "4a", -0.0168, 0.3155, 0.9027], ["N", "4a", 0.1145, 0.3257, 0.9515], ["N", "4a", 0.2056, 0.7652, 0.4222], ["N", "4a", 0.2069, 0.8098, 0.4823], ["Br", "4a", 0.1506, 0.2861, 0.7681]], "relaxed_in": "r²SCAN+rVV10", "starting_structure": "a measured one from the Crystallography Open Database"}, "ground_state": {"method": "r²SCAN+rVV10", "program": "our DFT code", "energy_above_hull_meV_per_atom": 332, "magnetic_order": "none"}, "notes_on_the_results": {"notes": ["What a shell has below the lowest energy that is counted, as in the 2s bands of N, O and F, is left out, so its count can be short. That limit may run through a band here, so the marks and centres of N 2p may depend on it.", "The remaining notes are on the crystal's structure and ground state.", "Its volume ends 7% smaller than in the measured structure from which it began. The calculation leaves out thermal and zero-point expansion."]}, "run_times": {"this_property": ["Our DFT code, r²SCAN+rVV10 single point with density of states (80 atoms, 60 k-points, 270-point k-mesh for the density of states): 7.8 min on 16 vCPUs (Intel Xeon)."]}}